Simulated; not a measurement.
{"formula": "BaRe2O8·H2O", "space_group": "P-1", "property": "effective masses", "method": {"name": "r²SCAN without spin–orbit coupling or phonons, as the bare bands' conductivity masses, averaged over each edge's carriers at 300 K", "program": "The DFT code and BoltzTraP2 26.3.1"}, "notes": ["A carrier's mass is the harmonic mean over directions.", "The distance to the next band is the least at one k-point, among the states within 0.1 eV of the edge.", "A density-of-states mass gives the effective density of states at 300 K, and can lie under the conductivity mass where a band isn't parabolic.", "Spin–orbit coupling on its heavy atoms can change the masses markedly.", "Values are capped at 50 mₑ. A heavier mass is only rough, and the interpolation's noise can make it far too light.", "Coordinates of k are in the reciprocal axes of the conventional cell.", "The remaining notes are on the crystal's structure and ground state.", "The gap in r²SCAN is typically 20 to 30% too narrow, by our tests."], "caution": "Some of these results are doubtful; see the notes after them.", "structure": {"cell": {"a": 7.324, "b": 7.461, "c": 15.476, "alpha": 90.22, "beta": 95.51, "gamma": 91.1}, "sites": [["Ba", "2i", 0.2234, 0.3026, 0.3633], ["Ba", "2i", 0.2273, 0.6716, 0.8625], ["Re", "2i", 0.2322, 0.7925, 0.4945], ["Re", "2i", 0.2372, 0.1924, 0.9863], ["Re", "2i", 0.273, 0.6329, 0.1457], ["Re", "2i", 0.3179, 0.3465, 0.6499], ["O", "2i", 0.0116, 0.915, 0.7549], ["O", "2i", 0.0795, 0.861, 0.5659], ["O", "2i", 0.0802, 0.162, 0.0617], ["O", "2i", 0.1255, 0.6296, 0.4269], ["O", "2i", 0.1413, 0.3212, 0.9014], ["O", "2i", 0.1518, 0.4743, 0.201], ["O", "2i", 0.1973, 0.5161, 0.6948], ["O", "2i", 0.2059, 0.6144, 0.0364], ["O", "2i", 0.248, 0.3231, 0.5413], ["O", "2i", 0.2392, 0.8498, 0.1803], ["O", "2i", 0.2796, 0.1427, 0.6994], ["O", "2i", 0.2986, -0.0107, 0.9453], ["O", "2i", 0.3013, 0.9706, 0.4335], ["O", "2i", 0.42, 0.7036, 0.5547], ["O", "2i", 0.4309, 0.2966, 0.0373], ["O", "2i", 0.4492, 0.6058, 0.3396], ["O", "2i", 0.4954, 0.4085, 0.8389], ["O", "2i", 0.4842, 0.1434, 0.2437], ["H", "2i", 0.0589, 0.0067, 0.2108], ["H", "2i", 0.0909, 0.9967, 0.7255], ["H", "2i", 0.4043, 0.0629, 0.207], ["H", "2i", 0.4375, 0.9409, 0.723]], "relaxed_in": "r²SCAN", "starting_structure": "a measured one from the Crystallography Open Database"}, "values": {"electron_mass_mₑ": 19, "electron_masses_by_direction_mₑ": {"at 23° from [110]": 13, "at 25° from b": 19, "at 15° from the normal to the ab plane": 32}, "electron_density_of_states_mass_mₑ": 12, "effective_density_of_conduction_states_at_300_K_per_cm3": 9.8e+20, "conduction_bottom_at": "near k = (−0.32, 0.46, 0.55)", "distance_to_the_next_conduction_band_eV": 0.0, "hole_mass_mₑ": 7.4, "hole_masses_by_direction_mₑ": {"at 10° from a": 3.1, "at 11° from the normal to the ac plane": 15, "at 4° from the normal to the ab plane": "over 50"}, "hole_density_of_states_mass_mₑ": 6.6, "effective_density_of_valence_states_at_300_K_per_cm3": 4.3e+20, "valence_top_at": "zone-boundary point k = (0.5, 0, 0)", "distance_to_the_next_valence_band_eV": 0.0}, "ground_state": {"method": "r²SCAN", "program": "dft", "energy_above_hull_meV_per_atom": 0, "magnetic_order": "none"}, "notes_on_the_results": {"notes": ["Holes, whose edge lies at the zone-boundary point k = (0.5, 0, 0): 3.15 mₑ at 10° from a, 14.6 at 11° from the normal to the ac plane and 51 at 4° from the normal to the ab plane, with a harmonic mean of 7.40. Their density-of-states mass, with all bands and valleys, is 6.62 mₑ. At the edge's own wavevector, the next band lies 0.05 eV lower. Among the states within 0.1 eV of the edge, that vertical distance falls to zero.", "A check of the slopes at some points suggests that the interpolation makes the electrons about 9% too heavy."], "on_the_method": {"known_error": "We have no test on bands as narrow as its electrons' and holes', whose masses depend strongly on the functional, and whose real carriers often hop as small polarons."}}, "run_times": {"this_property": ["r²SCAN single point with band energies, 6 runs (56 atoms, 12 k-points): from 10 s (bands at 1 k-point) to 2.2 min (bands at 320 k-points) on 16 vCPUs (AMD EPYC), summing to 6.9 min.", "BoltzTraP2, band interpolation and Boltzmann transport (56 atoms, 34 bands, 446 irreducible k-points): 10 s on 4 vCPUs (AMD EPYC).", "Together these used 1.9 vCPU-hours."]}}